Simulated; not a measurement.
{"material": "P4₂/nmc HfO₂(101) on Fm-3m Ir(111)", "what": "A dielectric film's permittivity, and the inverse capacitance of its ideal interface, calculated in r²SCAN+rVV10", "check_against_measurements": "The interface capacitance from this method failed its check against measurements, so it is only an ideal, abrupt interface's and shouldn't be taken for a real device's. On six measured capacitors it did worse than guessing, being about 60 m²/F too low for two of amorphous Al₂O₃, for which sapphire stood in, and from 7 too low to 9 too high for the others. The permittivities were far better than guessing, but also missed the bars that were set beforehand: the static one through a few crystals with soft modes, and the electronic one narrowly.", "cell": {"method": "Both lattices are from r²SCAN+rVV10 in VASP, and the electrode is strained to fit the film. This is the pair's smallest fit, whose faces needn't be those that would grow. The learned potential PET-MAD, with D3's dispersion, relaxed 32 placings and chose the endings and how the two lie. r²SCAN+rVV10 in our DFT code then relaxed the stack to 0.01 eV/Å, within any symmetry that it nearly had, and with the electrode's last 3 Å held where that potential left it. The DFT runs have no spin. It wasn't searched for unstable modes, and nothing tests whether the two would react.", "film": {"bulk_lattice_lengths_A": [3.564, 3.564, 5.152], "atoms": 96, "thickness_between_outer_atoms_A": 22.3, "plane_at_the_interface_before_relaxing": "4 O"}, "electrode": {"bulk_lattice_lengths_A": [3.833, 3.833, 3.833], "atoms": 35, "thickness_between_outer_atoms_A": 8.8, "plane_at_the_interface_before_relaxing": "7 Ir", "strain_in_the_plane": "+0.9% and −0.6%"}, "shortest_distance_across": "2.08 Å, from the electrode's Ir to the film's O"}, "definitions": "The permittivity is along the film's normal. For a film of thickness t, 1/C per area is t/(ε ε₀) plus this one interface's inverse capacitance, and a capacitor's other interface adds its own. t counts from where the film would begin if all its atoms had the density of its middle, and each Å by which that plane is moved into the film adds 11.29/ε m²/F. A negative value only means that the film acts thinner than t. The added oxide thickness is the same quantity in Å of SiO₂. The electrode's imperfect screening is included. A small part of that, the Fermi level's rise within its bands, was worked out from its levels outside the program. Here t counts from 1.43 Å above the electrode's highest atom. Our DFT code's own output counts t from the input's dielectric_boundary, midway between the two sides, and lacks that small part, so it prints another value.", "with_relaxed_ions": {"method": "r²SCAN+rVV10, on 4×4 k-points with 0.15 eV of Gaussian smearing. A charged sheet over the film draws in 3×10¹² electrons per cm², and the values come from a straight line through the potential's change in the film. The ions relax in its field, at 0 K, with the film free along its normal and in shear but clamped in its plane. Constant forces cancel those that the first relaxation left.", "program": "Our DFT code (PAW, 500 eV)", "known_error": "The permittivity was a median of 4% from measurements at room temperature, on 39 crystals, but four of the five measured above 30 came out 18 to 110% too high. The inverse capacitance failed its check, and in trials on about 40 stacks a thicker film, a tighter relaxation or an electrode's finer k-mesh moved it by up to 0.8 m²/F, but for one that then fell into another structure.", "warnings": ["Some of these results are doubtful; see the notes after them."], "why_null": "The film is too thin or uneven for one permittivity, which varies by 8% in its middle.", "errors_from_the_lines_bend_and_any_leak_alone": {"permittivity": 6.0, "inverse_capacitance_m2_per_F": 0.2}, "static_permittivity": null, "inverse_interface_capacitance_m2_per_F": 0.8, "added_oxide_thickness_A": 0.3, "notes_on_the_results": {"warnings": ["The gate stack's results may be inaccurate because the permittivity varies by 8.4% near the middle of the film. Use a thicker film of one material.", "So high a permittivity rests on a soft mode, and is very sensitive to the lattice and the temperature."]}}, "with_frozen_ions": {"method": "r²SCAN+rVV10, on 4×4 k-points with 0.15 eV of Gaussian smearing. A charged sheet over the film draws in 3×10¹² electrons per cm², and the values come from a straight line through the potential's change in the film. The ions are frozen.", "program": "Our DFT code (PAW, 500 eV)", "known_error": "The permittivity was 5% too high on average, against 36 measured crystals. This inverse capacitance wasn't compared with measurements. A k-mesh twice as fine moved it by up to 0.3 m²/F on ten electrodes. VASP repeated it within 0.5 on five of the six stacks that had a value in both codes.", "errors_from_the_lines_bend_and_any_leak_alone": {"permittivity": 0.002, "inverse_capacitance_m2_per_F": 0.01}, "electronic_permittivity": 4.77, "inverse_interface_capacitance_m2_per_F": -0.1, "added_oxide_thickness_A": 0.0}, "bulk_crystal": {"method": "The dielectric response of the film's bulk crystal in r²SCAN+rVV10, along the film's normal, at 0 K and in a fixed cell", "program": "our DFT code", "known_error": "Against measurements, the electronic value was 5% too high on average (41 crystals). The static one was a median of 5% off (43), but up to 60% too high where a mode is soft, and over three times too high in rutile.", "warnings": ["Some of these results are doubtful; see the notes after them."], "pressure_at_this_lattice_GPa": 1.3, "static_permittivity": 66.3, "electronic_permittivity": 4.78, "notes_on_the_results": {"warnings": ["The static dielectric tensor may be off by 0.2% because a polar mode is soft. Rerun with .accuracy('high') and without any SCF tolerance, then compare the two tensors."]}}, "structure": {"about": "As relaxed above. The first 96 atoms are the film's.", "cell_in_the_plane_A": [[-7.128, 0.0], [-3.564, -6.265]], "symbols": "O O Hf Hf O O O O Hf Hf O O O O Hf Hf O O O O Hf Hf O O O O Hf Hf O O O O Hf Hf O O O O Hf Hf O O O O Hf Hf O O O O Hf Hf O O O O Hf Hf O O O O Hf Hf O O O O Hf Hf O O O O Hf Hf O O O O Hf Hf O O O O Hf Hf O O O O Hf Hf O O Ir Ir Ir Ir Ir Ir Ir Ir Ir Ir Ir Ir Ir Ir Ir Ir Ir Ir Ir Ir Ir Ir Ir Ir Ir Ir Ir Ir Ir Ir Ir Ir Ir Ir Ir", "positions_A": "-5.34 -2.60 39.14; -7.12 -6.04 38.95; -7.12 -3.76 38.22; -5.34 -0.71 38.32; -5.34 -4.65 37.64; -7.12 -1.89 37.41; -5.34 -0.51 36.25; -7.12 -4.01 36.01; -7.12 -1.74 35.36; -5.34 -4.90 35.41; -5.34 -2.61 34.78; -7.12 -6.12 34.51; -5.34 -4.71 33.33; -7.12 -1.98 33.03; -7.12 -5.97 32.44; -5.34 -2.85 32.45; -5.34 -0.55 31.85; -7.12 -4.11 31.56; -5.34 -2.68 30.39; -7.12 -6.23 30.09; -7.12 -3.95 29.51; -5.34 -0.82 29.51; -5.34 -4.79 28.91; -7.12 -2.09 28.62; -5.34 -0.66 27.45; -7.13 -4.21 27.15; -7.12 -1.93 26.56; -5.34 -5.06 26.55; -5.34 -2.79 26.00; -7.12 -0.07 25.68; -5.34 -4.90 24.49; -7.10 -2.19 24.21; -7.13 -6.18 23.62; -5.34 -3.04 23.60; -5.34 -0.73 22.97; -7.14 -4.31 22.74; -5.34 -2.89 21.57; -7.19 -0.16 21.26; -7.14 -4.15 20.69; -5.34 -0.97 20.64; -5.36 -4.94 19.95; -7.01 -2.26 19.79; -5.26 -0.73 18.50; -7.32 -4.39 18.32; -7.17 -2.18 17.77; -5.34 -5.21 17.82; -5.34 -3.08 17.45; -7.31 -0.34 16.84; -1.77 -2.60 39.14; -3.56 -6.04 38.95; -3.56 -3.76 38.22; -1.77 -0.72 38.32; -8.90 -4.65 37.64; -3.56 -1.89 37.41; -1.77 -0.51 36.25; -3.56 -4.01 36.01; -3.56 -1.74 35.36; -8.90 -4.90 35.41; -1.77 -2.60 34.78; -3.56 -6.12 34.51; -8.90 -4.71 33.33; -3.56 -1.98 33.03; -3.56 -5.97 32.44; -1.77 -2.85 32.45; -1.77 -0.56 31.86; -3.56 -4.11 31.56; -1.77 -2.68 30.39; -3.56 -6.23 30.09; -3.56 -3.95 29.51; -1.77 -0.82 29.50; -8.90 -4.80 28.92; -3.56 -2.09 28.62; -1.77 -0.66 27.45; -3.55 -4.21 27.15; -3.56 -1.93 26.57; -8.90 -5.07 26.56; -1.78 -2.77 25.95; -3.55 -0.07 25.68; -8.90 -4.91 24.51; -3.58 -2.19 24.20; -3.55 -6.17 23.62; -1.78 -3.04 23.63; -1.77 -0.79 23.08; -3.53 -4.31 22.74; -1.76 -2.87 21.53; -3.50 -0.17 21.28; -3.55 -4.17 20.67; -1.78 -1.04 20.71; -8.90 -5.08 20.35; -3.64 -2.29 19.79; -1.78 -0.93 18.69; -3.41 -4.50 18.36; -3.59 -2.04 17.78; -8.93 -5.25 17.40; -1.88 -2.89 16.95; -3.24 -0.15 16.83; -6.37 -2.05 6.00; -7.39 -0.85 8.16; -5.86 -0.55 10.36; -6.37 -2.03 12.57; -7.34 -0.81 14.81; -5.87 -4.73 6.00; -6.88 -3.54 8.16; -5.34 -3.24 10.35; -5.85 -4.74 12.58; -6.85 -3.53 14.72; -3.83 -2.94 6.00; -4.84 -1.75 8.16; -3.31 -1.46 10.36; -3.80 -2.93 12.58; -4.84 -1.75 14.71; -3.32 -5.63 6.00; -4.33 -4.43 8.16; -2.80 -4.13 10.37; -3.31 -5.62 12.55; -4.33 -4.41 14.72; -8.41 -3.84 6.00; -2.30 -2.64 8.16; -7.89 -2.34 10.37; -8.39 -3.82 12.55; -2.28 -2.67 14.83; -4.34 -0.26 6.00; -8.92 -5.33 8.16; -7.38 -5.03 10.37; -4.32 -0.26 12.56; -8.91 -5.31 14.71; -1.79 -1.15 6.00; -6.37 -6.22 8.16; -4.85 -5.92 10.37; -1.78 -1.15 12.64; -6.40 -6.19 14.80"}, "run_times": ["structure search with the learned potential PET-MAD and D3 (131 atoms): 259 s on 16 vCPUs (Intel Xeon).", "r²SCAN+rVV10 relaxation of the stack in our DFT code (131 atoms): 1,163 s on 16 vCPUs (AMD EPYC).", "r²SCAN+rVV10 gating of the stack with frozen ions in our DFT code (131 atoms): 740 s on 32 vCPUs (AMD EPYC).", "r²SCAN+rVV10 gating of the stack with relaxed ions in our DFT code (131 atoms): 7,229 s on 60 vCPUs (Intel Xeon).", "r²SCAN+rVV10 dielectric response of the bulk crystal in our DFT code (6 atoms): 34 s on 16 vCPUs (AMD EPYC)."]}